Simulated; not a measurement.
{"formula": "YAlO3", "space_group": "Pnma", "property": "the electronic and static permittivities, Born charges and optical vibrations at Γ", "method": {"name": "the dielectric response, starting from the crystal as relaxed in HSE06+D3", "program": "our DFT code", "run_in": "HSE06+D3", "as_run": ["Our DFT code calculated the response to a field and the vibrations at Γ by perturbation theory in HSE06+D3, for the relaxed crystal. The force constants come from a coarser k-mesh than usual, and are corrected by the change that r²SCAN shows between the two."], "by_quantity": ["birefringence: HSE06+D3, of the electrons alone, at long wavelengths; in size", "refractive index: HSE06+D3, of the electrons alone, at long wavelengths"], "in_general": "Perturbation theory gives the electronic permittivity and, except in most magnets, the Born charges. Where it can't take the ground state's functional, another stands in. Harmonic vibrations give the ions' part. Against measurements, r²SCAN's electronic permittivity was typically 5% off (HSE06's 2%), at worst 31% high or 66% low, and the top frequency 3%. Across 120 crystals, r²SCAN's static permittivity was typically 4% off below 20, and 21% above. Our DFT code gives the electrons' response and force constants. A repeat uses VASP. Our own scripts take slopes where runs give only forces or Berry phases, impose symmetry and sum rules, find the modes, and apply Gonze and Lee's formulas."}, "notes": ["Our DFT code calculated the response to a field and the vibrations at Γ by perturbation theory in HSE06+D3, for the relaxed crystal. The force constants come from a coarser k-mesh than usual, and are corrected by the change that r²SCAN shows between the two."], "structure": {"cell": {"a": 5.275, "b": 7.303, "c": 5.129}, "sites": [["Y", "4c", 0.0533, 0.25, 0.4878], ["Al", "4a", 0, 0, 0], ["O", "4c", 0.4789, 0.25, 0.584], ["O", "8d", 0.2062, 0.5441, 0.7056]], "relaxed_in": "HSE06+D3", "starting_structure": "a calculated one from the Materials Project"}, "values": {"electronic_permittivity": 3.71, "static_permittivity": 15.5, "refractive_index": 1.926, "birefringence": 0.026, "lowest_optical_vibration_at_Γ_in_cm⁻¹": 135, "highest_vibration_at_Γ_without_the_longitudinal_shift_in_cm⁻¹": 768, "highest_vibration_at_Γ_with_the_longitudinal_shift_in_cm⁻¹": 799}, "notes_on_the_results": {"notes": ["Electronic permittivity ε∞, with the ions held: 3.72 along a, 3.66 along b and 3.76 along c, with a mean of 3.71. Well below the gap and above the vibrations, the mean gives a refractive index of 1.926, and the birefringence is 0.026.", "Born charges in e, as means over directions: Y +3.85, Al +2.96, O1 −2.28 (principal values −2.52, −2.33 and −1.98), O2 −2.27.", "Static permittivity, with the ions free and the cell held: 15.0 along a, 15.4 along b and 16.1 along c, with a mean of 15.5. Of the 11.8 that the ions add to the mean, 2.48 comes from the vibration at 234 cm⁻¹ (kinetic energy 53% O, 36% Y and 11% Al), 2.44 from that at 245 cm⁻¹ (44% O, 42% Y and 14% Al) and 1.93 from that at 263 cm⁻¹ (46% Y, 38% O and 16% Al). The lowest vibration that adds 0.1 or more is at 171 cm⁻¹ (83% Y and 12% Al), and adds 0.22. The polar vibrations' mean frequency, weighted by what each adds and taken over inverse squares, is 283 cm⁻¹.", "Optical vibrations at Γ, without the longitudinal shift, run from 135 to 768 cm⁻¹, and number 57. The lowest one's kinetic energy is 89% Y, and the highest one's 100% O. With the field that a long polar wave brings, the highest frequency in any direction is 799 cm⁻¹, and that vibration's kinetic energy is 63% O and 33% Al."]}, "run_times": {"this_calculation": ["Our DFT code, HSE06+D3 DFPT Γ-point phonons with their ground state (20 atoms, 24 k-points): 2.7 min on 16 vCPUs (AMD EPYC).", "Our DFT code, r²SCAN DFPT Γ-point phonons with their ground state, 2 runs (20 atoms): 14 s (54 k-points) and 18 s (24 k-points) on 16 vCPUs.", "Our DFT code, HSE06 single point (20 atoms, 18 k-points): 8 s on 16 vCPUs (AMD EPYC).", "Our DFT code, HSE06 DFPT permittivity and Born charges with their ground state (20 atoms, 18 k-points): 3.6 min on 16 vCPUs (Intel Xeon).", "Together these used 1.8 vCPU-hours."]}}